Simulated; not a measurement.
{"formula": "CsFeO2", "space_group": "Fd-3m", "property": "surface energy and band edges", "of": {"face": "(1 0 0)", "termination": "half a plane of O, with CsFe at 1.07 Å beneath it as cut"}, "method": {"name": "r²SCAN+U (U = 2.5 eV on Fe) on a slab", "program": "dft"}, "notes": ["The cut leaves half of one plane on each side, and a face that ends in a whole plane can have very different values.", "The cut breaks 27.4 Cs–O (3.54 Å) and 5.5 Fe–O (1.85 Å) bonds per nm², for the two new faces together.", "With a U, the d or f electrons at a face may have several states, and no other was sought.", "The slab is bare and stoichiometric. A learned potential (PET-OMat) chose its cut and starting positions, from which r²SCAN+U relaxed it, with its middle held.", "The remaining notes are on the crystal's structure and ground state.", "A real form can lie above another if it is made at high pressure or temperature. DFT can also misrank two forms, as r²SCAN puts rutile above anatase, and hcp Co above bcc.", "In our tests on oxides, the gap in r²SCAN with a U missed measured ones by 0.5 eV on average, and was about as often too wide as too narrow.", "r²SCAN+U can choose the wrong magnetic order, or give one to a crystal that really has none."], "caution": "Some of these results are doubtful; see the notes after them.", "values": {"surface_energy_J_per_m2": null, "ionisation_energy_eV": null, "electron_affinity_eV": null}, "structure": {"origin_choice": 2, "cell": {"a": 8.538}, "sites": [["Cs", "8a", 0.125, 0.125, 0.125], ["Fe", "8b", 0.375, 0.375, 0.375], ["O", "16d", 0.5, 0.5, 0.5]], "relaxed_in": "r²SCAN+U (U = 2.5 eV on Fe)", "starting_structure": "a calculated one from the Materials Project", "slab": {"atoms": 40, "thickness_A": 21.3, "surface_cell": {"a": 6.04, "b": 6.04, "gamma": 90.0}}}, "ground_state": {"method": "r²SCAN+U", "program": "dft", "energy_above_hull_meV_per_atom": 23, "magnetic_order": "antiferromagnetic"}, "notes_on_the_results": {"notes": ["More than 3.5 Å below the face, neighbouring atoms move 0.6 Å against each other as the slab relaxes, so it may no longer be a piece of this crystal. So its figures are unreliable, and none is given as a value.", "The remaining notes are on the crystal's structure and ground state.", "The crystal lies 23 meV per atom above another structure of this formula, one from the Materials Project in space group Pbca."], "on_the_method": {"known_error": "None applies, since it gives no value."}}, "run_times": {"this_property": ["The learned potential PET-OMat, first guess at the structure, which DFT may not use (8 atoms): 9 s on 4 vCPUs (Intel Xeon).", "The learned potential PET-OMat, screening and relaxations of candidate slabs, 4 runs (at most 96 atoms): from 3.3 min (1 face) to 7.5 min (8 faces) on 16 vCPUs (Intel Xeon), summing to 20 min.", "r²SCAN+U single point, 10 runs (spin-polarised): from 41 s (24 atoms, 16 k-points, cell with vacuum) to 33 min (72 atoms, 45 k-points, cell with vacuum) on 16 vCPUs (Intel Xeon), summing to 88 min.", "r²SCAN+U single point, 3 runs (8 atoms, spin-polarised): from 29 s (96 k-points) to 44 s (104 k-points) on 4 vCPUs (Intel Xeon), summing to 1.8 min.", "r²SCAN+U single point, 2 runs (25 k-points, spin-polarised, cell with vacuum): 14 min (96 atoms) and 34 min (144 atoms) on 32 vCPUs (Intel Xeon).", "r²SCAN+U relaxation in a fixed cell, 9 runs (spin-polarised, cell with vacuum): from 57 s (24 atoms, 9 k-points, 5 steps) to 29 min (96 atoms, 9 k-points, 8 steps) on 16 vCPUs (Intel Xeon), summing to 95 min.", "r²SCAN+U relaxation in a fixed cell (144 atoms, 9 k-points, spin-polarised, cell with vacuum, 9 steps): 23 min on 32 vCPUs (Intel Xeon).", "r²SCAN+U single point with band energies, 3 runs (spin-polarised, cell with vacuum): from 3.5 min (48 atoms, 12 k-points, bands at 16 k-points) to 18 min (72 atoms, 45 k-points, bands at 15 k-points) on 16 vCPUs (Intel Xeon), summing to 25 min.", "r²SCAN+U single point with band energies (144 atoms, 25 k-points, bands at 14 k-points, spin-polarised, cell with vacuum): 30 min on 32 vCPUs (Intel Xeon).", "r²SCAN+U single point with band energies, 2 runs (8 atoms, bands at 1 k-point, spin-polarised): 11 s (3×3×3 k-mesh) and 13 s (4×4×4 k-mesh) on 4 vCPUs (Intel Xeon).", "HSE06 single point with band energies (8 atoms, 3×3×3 k-mesh, bands at 3 k-points, spin-polarised): 51 s on 16 vCPUs (Intel Xeon).", "Together these used 115 vCPU-hours.", "These runs were for 4 cuts of its faces together."]}}